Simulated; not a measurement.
{"series": "Core levels after adsorption of fluorinating gases on bare AlN(10-10)", "what_changes": "the gas", "about": "These values are gathered from the members' own records, and the series may have further members that aren't given here. A pair of members is compared in the methods that have both. The methods disagree on it if two put it in opposite orders, each by more than any stated margin, and it's otherwise too close to tell if one is within that margin. Signs are counted likewise. A percentage is null where the mean size is within the margin. Agreement between methods doesn't show that they're right.", "quantities": [{"quantity": "shift from the substrate's own line, of a surface atom that the species has changed, in eV", "methods_and_checks": ["Plane-wave PAW DFT in VASP 6.6.1, as the difference of total energies with and without a core hole, corrected on a surface for the hole's periodic images. Each functional takes the same structure, which r²SCAN+rVV10 in our DFT code relaxed, mostly from a learned potential's proposal. Each element's binding energies are tied to one measured line, so the functionals' agreement on their size shows little, and it's their changes between members that test them. The runs have a frozen core, and on our test molecules r²SCAN's 2p shifts of Al, Si, P and S were on average 6 to 7% larger than all-electron PySCF's, by up to 0.6 eV, and some metals' were off by as large a share or more. A small shift whose initial- and final-state parts nearly cancel can be off by a larger one. A member with unlike atoms of an element gives the sort that its note names. Unless the quantity names an element, that atom can be of another element from one member to the next, as the one that binds comes first. Outside metals each face has its own zero, its vacuum level, so a change of binding energy between faces includes that of their potentials, and spectra wouldn't show it as it stands. Members can differ in their site and coverage, and their own records have the known errors."], "members": [{"member": "NF3", "note": "2p3/2 of surface Al bonded to 3 N, and to N of the species; its sort is unchecked against measurements", "r²SCAN": 0.79, "HSE06": 0.85, "PBEsol": 0.74}, {"member": "SF6", "note": "2p3/2 of surface Al bonded to 3 N, and to F of the species; its sort is unchecked against measurements", "r²SCAN": 0.9, "HSE06": 0.98, "PBEsol": 0.85}], "agreement": {"margin": 0.1, "all methods": {"on_each_member's_sign": {"agree": 2, "disagree": 0}, "on_each_pair's_order": {"agree": 1, "disagree": 0}}, "HSE06 against r²SCAN": {"on_each_member's_sign": {"agree": 2, "disagree": 0}, "on_each_pair's_order": {"agree": 1, "disagree": 0}, "mean_difference": 0.07, "mean_absolute_difference_as_percent_of_the_mean_size": 8.3, "mean_absolute_difference_in_changes_between_members_as_percent_of_their_mean_size": 18.2}, "PBEsol against r²SCAN": {"on_each_member's_sign": {"agree": 2, "disagree": 0}, "on_each_pair's_order": {"agree": 1, "disagree": 0}, "mean_difference": -0.05, "mean_absolute_difference_as_percent_of_the_mean_size": 5.9, "mean_absolute_difference_in_changes_between_members_as_percent_of_their_mean_size": 0.0}}}]}